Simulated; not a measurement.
{"formula": "Ti3C2N", "space_group": "Immm", "property": "optical response and colour of a metal", "method": {"name": "r²SCAN", "program": "dft", "known_error": "In our tests on 21 metals, its reflectance near 633 nm missed the measured one by 4 percentage points in the median, but by 19 to 28 in copper, TiN and AuAl₂, and in an earlier test by 38 in VN."}, "notes": ["The spectrum is that of independent particles, without local fields or spin–orbit coupling. The free electrons' damping isn't calculated, but taken as 0.1 eV. The transitions between bands are smeared by 0.1 eV, and their lifetimes, which would smooth peaks and dips, are left out.", "A reflectance is a flat surface's at normal incidence, and the colour is that of its mirror reflection in daylight. They and ε are means over polarisations. The film is free-standing and has that mean ε, and the sunlight is AM1.5G. The sphere is far smaller than the wavelength, and a value for a range is a mean over photon energy. The dip is the lowest clear local minimum from 390 to 750 nm, and its place is only rough.", "The lowest plasmon is taken as the first energy at which ε₁ rises through zero with an ε₂ under 2, or under 5 if that zero is sharp. The strongest peak of energy loss can lie far higher. Over 8 eV ε₁ often grazes zero, so the plasmon can be many eV wide, and another zero could have counted. Its energy hasn't been tested against measurement."], "structure": {"cell": {"a": 3.035, "b": 4.291, "c": 9.117}, "sites": [["Ti", "2a", 0, 0, 0], ["Ti", "4i", 0, 0, 0.3326], ["C", "4j", 0.5, 0, 0.1672], ["N", "2d", 0.5, 0, 0.5]], "relaxed_in": "r²SCAN", "starting_structure": "a calculated one from the Alexandria database"}, "values": {"unscreened_plasma_energy_of_free_electrons_eV": 5.38, "least_unscreened_plasma_energy_over_polarisations_eV": 5.13, "polarisation_of_plasmon_and_onset": "none, as they are those of the mean ε", "lowest_plasmon_eV": 12.14, "interband_onset_eV": null, "reflectance_percent": {"450 nm": 42, "550 nm": 37, "633 nm": 34, "650 nm": 34}, "permittivity_at_633_nm": {"ε1": 7.4, "ε2": 9.0}, "dip_in_reflectance": {"wavelength_nm": 740, "reflectance_percent": 33}, "interband_ε2": {"0.5 eV": 18, "0.75 eV": 10, "1 eV": 7.8, "1.25 eV": 7.0, "1.5 eV": 7.2, "2 eV": 8.8, "3 eV": 14, "5 eV": 11}, "colour_CIELAB": {"L*": 67, "a*": 0, "b*": -6, "C*": 6}, "sunlight_absorbed_by_an_opaque_piece_percent": 51, "daylight_through_a_10_nm_film_percent": 38, "width_of_hyperbolic_range_eV": 0.0, "absorption_of_a_small_sphere_in_water_um2_per_um3": {"400 to 700 nm": 11, "700 to 1350 nm": 12}, "mean_interband_ε2_from_800_to_2500_nm": 9.1}, "ground_state": {"method": "r²SCAN", "program": "dft", "energy_above_hull_meV_per_atom": 0, "magnetic_order": "none"}, "notes_on_the_results": {"notes": ["The free electrons' plasma energy is 5.38 eV (5.4 along a, 5.6 along b and 5.1 along c). The mean ε₁ first rises through zero at 1.43 eV, but with an ε₂ of 8.1 that is too damped to count as a plasmon. The lowest zero that is sharp, or has little loss, is the plasmon at 12.14 eV.", "Up to 8 eV, the mean ε₂ of the transitions between bands has a local peak of 18 at 3.4 eV. It is already over 1 at 0.3 eV, the lowest energy that is looked at, so no onset is given. A clear window, in which it stays under 1 just above the plasmon, is looked for only where the plasmon lies under 5 eV.", "At 633 nm, depending on the polarisation, it reflects 34% along a, 36% along b and 34% along c, a contrast of 2 points.", "Between 0.5 and 5 eV, a small sphere of it in water absorbs with its most prominent peak at 1.33 eV, where its cross-section for each volume is 17 μm² per μm³ and ε is −1.5 + 7.7i for the polarisation that absorbs most. By 5 eV that cross-section has risen further, to 40. The sphere's plasmon needs ε₁ near −3.5 and a small ε₂.", "From 1.40 eV to 1.46 eV, ε₁ is negative for one polarisation and positive for another. But to count as hyperbolic it has to be larger in size than ε₂ in both, and no such range is 0.05 eV wide. Within that stretch it comes nearest at 1.43 eV, where ε is −0.80 + 8.1i along a, 0.84 + 7.6i along b and 0.12 + 8.6i along c."]}, "run_times": {"this_property": ["r²SCAN single point with independent-particle optics (6 atoms, 960 k-points, 36 empty bands): 6.8 min on 4 vCPUs (AMD EPYC)."]}}